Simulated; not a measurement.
{"formula": "Gd3Ir", "space_group": "Pnma", "property": "surface energy and work function", "of": {"face": "(0 1 0)", "termination": "Gd, with GdIr at 1.79 Å beneath it as cut"}, "method": {"name": "r²SCAN on a slab", "program": "dft", "known_error": "In our r²SCAN tests on four faces of Fe and Ni, work functions were 0.25 to 1.0 eV too low, and Fe's mean surface energy matched measurement; other magnets' are untested."}, "notes": ["The slab was started in the crystal's magnetic order, and no other was tried at the face.", "The surface stress is rough: in our test on one face of a metal, it went from 0.8 to 1.9 N/m with the mesh and the thickness.", "The moments are sizes, for each element's outermost atoms, however deep those lie. Each is within a sphere whose radius is about 0.4 of its atom's shortest bond, so a change in that bond at the face changes the value by that alone.", "The cut breaks 30.5 Gd–Gd (3.57 to 3.71 Å) and 8.7 Gd–Ir (3.46 Å) bonds per nm², for the two new faces together.", "The slab is bare and stoichiometric. A learned potential (PET-OMat, with Tb for Gd) chose its cut and starting positions, from which r²SCAN relaxed it. A reconstruction may have been missed, and no other thickness was tried.", "The values leave out spin–orbit coupling.", "The remaining notes are on the crystal's structure and ground state.", "r²SCAN can choose the wrong magnetic order in a metal."], "structure": {"cell": {"a": 7.152, "b": 9.761, "c": 6.417}, "sites": [["Gd", "4c", 0.043, 0.25, 0.1503], ["Gd", "8d", 0.1721, 0.0668, 0.6743], ["Ir", "4c", 0.3803, 0.25, 0.9401]], "relaxed_in": "r²SCAN", "starting_structure": "a calculated one from the Open Quantum Materials Database", "slab": {"atoms": 32, "thickness_A": 19.5, "surface_cell": {"a": 6.42, "b": 7.15, "gamma": 90.0}}}, "values": {"surface_energy_J_per_m2": 0.88, "work_function_eV": 2.7, "tensile_surface_stress_averaged_over_directions_N_per_m": 0.6, "outer_atoms_move_out_from_slab_middle_A": {"Gd": -0.14}, "moment_within_spheres_of_topmost_atoms_μB": {"Gd": 7.27}, "their_moment_within_spheres_in_the_crystal_μB": {"Gd": 7.2}}, "ground_state": {"method": "r²SCAN", "program": "dft", "energy_above_hull_meV_per_atom": 5, "magnetic_order": "ferromagnetic"}, "run_times": {"this_property": ["The learned potential PET-OMat, first guess at the structure, which DFT may not use (16 atoms): 12 s on 4 vCPUs (AMD EPYC).", "The learned potential PET-OMat, screening and relaxations of candidate slabs, 3 runs (at most 96 atoms): from 52 s (1 face) to 3.4 min (14 faces) on 16 vCPUs, summing to 5.3 min.", "r²SCAN relaxation in a fixed cell, 4 runs (32 atoms, spin-polarised, cell with vacuum): from 3.4 min (36 k-points, 6 steps) to 11 min (24 k-points, 8 steps) on 16 vCPUs, summing to 29 min.", "r²SCAN single point, 7 runs (spin-polarised): from 85 s (16 atoms, 540 k-points) to 6.4 min (32 atoms, 48 k-points, cell with vacuum) on 16 vCPUs, summing to 23 min.", "Together these used 15 vCPU-hours.", "These runs were for 4 cuts of its faces together."]}}